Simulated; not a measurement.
{"formula": "Cs2SnI6", "space_group": "Fm-3m", "property": "the electronic and static permittivities, Born charges and optical vibrations at Γ", "method": {"name": "the dielectric response, starting from the crystal as relaxed in revPBE", "program": "our DFT code", "run_in": "revPBE", "as_run": ["Our DFT code calculated the response to a field and the vibrations at Γ by perturbation theory in revPBE, for the relaxed crystal."], "by_quantity": ["birefringence: revPBE, of the electrons alone, at long wavelengths; in size", "refractive index: revPBE, of the electrons alone, at long wavelengths"], "in_general": "Perturbation theory gives the electronic permittivity and, except in most magnets, the Born charges. Where it can't take the ground state's functional, another stands in. Harmonic vibrations give the ions' part. Against measurements, r²SCAN's electronic permittivity was typically 5% off (HSE06's 2%), at worst 31% high or 66% low, and the top frequency 3%. Across 120 crystals, r²SCAN's static permittivity was typically 4% off below 20, and 21% above. Our DFT code gives the electrons' response and force constants. A repeat uses VASP. Our own scripts take slopes where runs give only forces or Berry phases, impose symmetry and sum rules, find the modes, and apply Gonze and Lee's formulas.", "caveats": ["In our tests r²SCAN's ε∞ was 7% above measurement in GaAs, but 29% in Cu₂O, whose band edge has d states."]}, "notes": ["Our DFT code calculated the response to a field and the vibrations at Γ by perturbation theory in revPBE, for the relaxed crystal."], "caution": "Some of these results are doubtful; see the notes after them.", "values": {"electronic_permittivity": 3.47, "static_permittivity": null, "refractive_index": 1.863, "birefringence": 0, "lowest_optical_vibration_at_Γ_in_cm⁻¹": -9, "highest_vibration_at_Γ_without_the_longitudinal_shift_in_cm⁻¹": 145, "highest_vibration_at_Γ_with_the_longitudinal_shift_in_cm⁻¹": 158}, "structure": {"cell": {"a": 12.625}, "sites": [["Cs", "8c", 0.25, 0.25, 0.25], ["Sn", "4a", 0, 0, 0], ["I", "24e", 0.2323, 0, 0]], "relaxed_in": "revPBE", "starting_structure": "a measured one from the Crystallography Open Database"}, "notes_on_the_results": {"notes": ["Electronic permittivity ε∞, with the ions held: 3.47. Well below the gap and above the vibrations, the mean gives a refractive index of 1.863. In revPBE, whose gaps are usually too narrow, the least direct gap is only 0.63 eV, so the index and the figures that follow from it may be too large. In our tests r²SCAN's ε∞ was 7% above measurement in GaAs, but 29% in Cu₂O, whose band edge has d states.", "Born charges in e, as means over directions: Cs +1.37, Sn +3.21, I −0.99 (principal values −1.59, −0.69 and −0.69).", "The static permittivity is too unsure to count as a result. A polar vibration, at 17 cm⁻¹, is too near zero to tell whether the crystal would distort, since for such a vibration a real frequency under 20 cm⁻¹ can't be told from an imaginary one. As calculated, the static permittivity would be 17.0.", "Optical vibrations at Γ, without the longitudinal shift, in cm⁻¹: 9i (×3), 17* (×3), 19 (×3), 41 (×3), 62 (×3), 74* (×3), 85 (×2), 109, 145* (×3). Those marked * are infrared-active. The lowest one's kinetic energy is 100% I, and the highest one's 73% Sn and 27% I. With the field that a long polar wave brings, the highest frequency in any direction is 158 cm⁻¹."], "on_the_method": {"caveats": ["In revPBE, whose gaps are usually too narrow, the least direct gap is only 0.63 eV, so the index and the figures that follow from it may be too large.", "The static permittivity is too unsure to count as a result. A polar vibration, at 17 cm⁻¹, is too near zero to tell whether the crystal would distort, since for such a vibration a real frequency under 20 cm⁻¹ can't be told from an imaginary one."]}}, "run_times": {"this_calculation": ["Our DFT code, revPBE DFPT Γ-point phonons, permittivity and Born charges with their ground state (9 atoms, 5×5×5 k-mesh, 5×5×5 k-mesh for the density and further k-points of its own for the field's response): 35 s on 16 vCPUs (AMD EPYC)."]}}